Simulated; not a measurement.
{"formula": "YH3", "space_group": "P6_3cm", "property": "piezoelectric response", "method": {"name": "r²SCAN, from the Berry phases and stresses of strained cells, the Born charges and the vibrations at Γ, at 0 K", "program": "dft", "known_error": "In our tests of r²SCAN on three crystals like wurtzite, d₃₃ was 2 to 20% from the measured one, and a soft crystal's coefficients, or those whose electrons' and atoms' parts largely cancel, can be much further off."}, "caution": "Some of these results are doubtful; see the notes after them.", "values": {"largest_longitudinal_e_C_per_m2": null, "largest_longitudinal_d_pC_per_N": null, "largest_shear_d_pC_per_N": null, "size_of_hydrostatic_d_pC_per_N": null, "largest_longitudinal_g_mV_m_per_N": null, "largest_thickness_coupling_k2_percent": null, "largest_shear_thickness_coupling_k2_percent": null, "largest_clamped_film_e31f_C_per_m2": null, "largest_harvesting_figure_GPa": null, "e_C_per_m2": null, "d_pC_per_N": null}, "structure": {"cell": {"a": 6.331, "c": 6.607}, "sites": [["Y", "6c", 0.3292, 0, 0], ["H", "2a", 0, 0, 0.0651], ["H", "4b", "1/3", "2/3", 0.4545], ["H", "6c", 0.3001, 0, 0.3403], ["H", "6c", 0.3571, 0, 0.6586]], "relaxed_in": "r²SCAN", "starting_structure": "a calculated one from the Materials Project"}, "ground_state": {"method": "r²SCAN", "program": "dft", "energy_above_hull_meV_per_atom": 0, "magnetic_order": "none"}, "notes_on_the_results": {"notes": ["No reliable coefficients were found. A vibration at Γ is imaginary, at 263i cm⁻¹, so in r²SCAN the crystal would distort, unless zero-point motion or heat holds it. The response to a strain is given only at a minimum. That vibration's kinetic energy is 77% H and 23% Y. Moving the atoms along the vibration at 263i cm⁻¹ would lower the space group to P6_3.", "Its numbers would have been too unsure to count in any case. In r²SCAN the least direct gap is only 0.14 eV, under our limit of 0.3 eV, below which the response to a field may not be converged.", "The remaining notes are on the crystal's structure and ground state.", "In r²SCAN, a gap as narrow as this crystal's is often half the real one, or less."]}, "run_times": {"this_property": ["r²SCAN DFPT Γ-point phonons, permittivity and Born charges with their ground state (24 atoms, 6×6×6 k-mesh, further k-points of its own for the field's response): 1.7 min on 16 vCPUs (AMD EPYC)."]}}